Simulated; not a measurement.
{"formula": "Sr3CaSn4O12", "space_group": "Pm", "property": "Pockels effect", "method": {"name": "r²SCAN perturbation theory for χ⁽²⁾, the Raman tensors, the Born charges and the vibrations at Γ, in a clamped cell at 0 K and at low optical frequency", "program": "The DFT code, with our own scripts for combining those by Veithen, Gonze and Ghosez's formula", "known_error": "In our tests on ten bulk crystals with gaps over 1.5 eV in r²SCAN, a main entry was typically 16% from the measured one and 0.6 to 1.3 times it, but three or four times off against films of AlN and GaN, and other entries were rougher."}, "notes": ["r is in Voigt's notation, with x, y and z along a, b and c. Symmetry gives the entries that aren't listed, and all change sign in the inverted crystal.", "Each largest value is over all polarisations of the light and directions of the field. The field's sense, which isn't given, is the one that makes r positive, and its parts' signs follow that.", "A field E changes the refractive index n by −n³rE/2.", "The electrons' and the ions' parts are given for the six largest entries only.", "Where a cation has a lone pair, as Pb, Bi and Sn can, r²SCAN can greatly overstate the polar distortion, as it did in PbTiO₃ and Sn₂P₂S₆.", "The values leave out spin–orbit coupling.", "The remaining notes are on the crystal's structure and ground state.", "The gap in r²SCAN is typically 20 to 30% too narrow, by our tests."], "values": {"largest_r_pm_per_V": 0.39, "largest_n3r_pm_per_V": 3.06, "largest_n3r_over_the_permittivity_along_the_field_pm_per_V": 0.18, "of_the_largest_r": {"light_polarised": "at θ = 55° from z and φ = 55° from x", "field": "at θ = 71° from z and φ = 67° from x", "electrons_part_pm_per_V": 0.11, "ions_part_pm_per_V": 0.27, "clamped_permittivity_along_the_field": 17.0, "vibrations_that_give_most": [{"frequency_cm-1": 147, "part_pm_per_V": 0.2, "kinetic_energy": "56% on Sr, 20% on Ca, 13% on O and 10% on Sn"}, {"frequency_cm-1": 292, "part_pm_per_V": -0.15, "kinetic_energy": "91% on O"}]}, "of_the_largest_n3r_over_the_permittivity": {"light_polarised": "at θ = 52° from z and φ = 56° from x", "field": "at θ = 67° from z and φ = 55° from x", "refractive_index": 1.994, "r_pm_per_V": 0.38, "electrons_part_pm_per_V": 0.11, "ions_part_pm_per_V": 0.26, "clamped_permittivity_along_the_field": 16.4, "vibrations_that_give_most": [{"frequency_cm-1": 292, "part_pm_per_V": -0.19, "kinetic_energy": "91% on O"}, {"frequency_cm-1": 147, "part_pm_per_V": 0.17, "kinetic_energy": "56% on Sr, 20% on Ca, 13% on O and 10% on Sn"}]}, "r_pm_per_V": {"r62": 0.25, "r11": -0.23, "r42": 0.23, "r21": 0.15, "r51": 0.15, "r13": 0.14, "r31": 0.13, "r53": 0.1, "r33": 0.08, "r23": 0.04}, "electrons_parts_pm_per_V": {"r62": 0.02, "r11": -0.09, "r42": 0.09, "r21": 0.02, "r51": 0.05, "r13": 0.05}, "ions_parts_pm_per_V": {"r62": 0.23, "r11": -0.14, "r42": 0.13, "r21": 0.13, "r51": 0.1, "r13": 0.09}, "refractive_indices_for_light_polarised": {"along b": 1.991, "at θ = 12° from z and φ = 180° from x": 1.994, "at θ = 78° from z and φ = 0° from x": 1.999}}, "structure": {"cell": {"a": 5.672, "b": 8.047, "c": 5.721, "beta": 89.93}, "sites": [["Sr", "1a", 0, 0, 0], ["Sr", "1a", 0.4836, 0, 0.4932], ["Sr", "1b", 0.4975, 0.5, 0.5594], ["Ca", "1b", 0.9841, 0.5, 0.0738], ["Sn", "2c", 0.4922, 0.2523, 0.0279], ["Sn", "2c", 0.993, 0.2517, 0.5307], ["O", "1a", 0.5627, 0, 0.0372], ["O", "1a", 0.9206, 0, 0.5507], ["O", "1b", 0.0632, 0.5, 0.4916], ["O", "1b", 0.4007, 0.5, 0.0158], ["O", "2c", 0.2069, 0.2113, 0.244], ["O", "2c", 0.2836, 0.2151, 0.7393], ["O", "2c", 0.708, 0.288, 0.3127], ["O", "2c", 0.787, 0.299, 0.8224]], "relaxed_in": "r²SCAN", "starting_structure": "a calculated one from the Materials Project"}, "ground_state": {"method": "r²SCAN", "program": "dft", "energy_above_hull_meV_per_atom": 8, "magnetic_order": "none"}, "notes_on_the_results": {"notes": ["The electrons' response keeps r²SCAN's own gap, which is about 2.8 eV on its k-mesh, though a mesh can miss the band edges. The cell is clamped, as above its acoustic resonances, so the part that a piezoelectric strain adds is left out.", "The product n³r is largest for about the same light and field as r."]}, "run_times": {"this_property": ["r²SCAN DFPT Raman tensors and χ⁽²⁾ with their ground state (20 atoms, 48 k-points, 100-point k-mesh for the density and further k-points of its own for the field's response): 7.7 min on 16 vCPUs (Intel Xeon).", "r²SCAN DFPT Γ-point phonons, permittivity and Born charges with their ground state (20 atoms, 60 k-points, further k-points of its own for the field's response): 89 s on 16 vCPUs (AMD EPYC).", "Together these used 2.4 vCPU-hours."]}}